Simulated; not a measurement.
{"formula": "Ca2MgAs2", "space_group": "Cmc2_1", "property": "point defect", "of": {"defect": "C on As's site", "site": ["As", "4a", 0, 0.1767, 0.7513]}, "method": {"name": "r²SCAN+rVV10 supercell at one k-point, searched from several starting structures in PBEsol, corrected for its size, and set against HSE06's band edges", "program": "VASP 6.6.1, with our DFT code for the band edges and the permittivity, and pydefect 0.10.1 for the correction", "known_error": "Twenty-four acceptors' levels were 0.26 eV from measured ones on average, and mostly too deep, and localised holes were up to 0.8 eV too deep; formation energies were 0.5 eV off for Schottky and Frenkel pairs, nearly all in halides, and a like calculation of neutral oxygen vacancies was 0.8 eV off."}, "notes": ["Charges from +1 to −1 were calculated, in a supercell of 50 atoms whose images lie 11.0 Å apart. There, at one mean-value k-point, away from Γ, VASP relaxed eleven defect structures with PBEsol, and then, with r²SCAN+rVV10, the best at each charge that the defect held. A relaxation stops, often at its first step in the second functional, once it is predicted to gain under 4 meV more in the first or 8 meV in the second, and that gain is counted. One that runs out of steps may have up to 50 meV left. The size correction (after Kumagai and Oba) uses a static permittivity of 14.3 to 15.1 by axis. Of two sites it is on the one that is lowest at a charge of −1, by 0.75 eV in PBEsol. Its other charges were started only there, and on another site its levels may differ.", "Only the nearest neighbours are listed, so longer bonds may be left out.", "The remaining notes are on the crystal's structure and ground state.", "The gap in r²SCAN+rVV10 is typically 20 to 30% too narrow, by our tests."], "caution": "Some of these results are doubtful; see the notes after them.", "values": {"host_band_gap_eV": 1.9, "stable_charges": [0, -1], "further_charges_may_be_stable": true, "transition_levels": [{"charges": "0/-1", "above_valence_band_eV": 0.53, "below_conduction_band_eV": 1.37, "kind": "hole localised at the defect"}], "formation_energy_with_fermi_level_at_valence_band_top_eV": {"0": 2.14, "-1": 2.67}, "formation_energy_with_fermi_level_in_mid_gap_eV": 1.73, "growth_for_these_energies": {"favours_the_defect": "most", "chemical_potentials_from_elements_at_0_K_eV": {"C": -0.11, "As": -2.6}, "in_equilibrium_with": ["elemental Mg", "solid Ca₃As₂ from our own calculations", "solid Ca₂C₃ from our own calculations"]}, "unpaired_electrons": {"0": 1, "-1": 0}, "capture_of_a_carrier": {"charge_before": 0, "captures": "electron", "zero_phonon_line_eV": 1.37, "relaxation_energy_eV": 0.35, "mean_phonon_energy_meV": 26, "huang_rhys_factor": 13.4, "classical_barrier_to_nonradiative_capture_eV": 0.73, "emission_peak_if_radiative_eV": 1.01, "emission_width_at_300_K_eV": 0.33}}, "structure": {"cell": {"a": 4.284, "b": 16.198, "c": 7.205}, "sites": [["Ca", "4a", 0, 0.0345, 0], ["Ca", "4a", 0, 0.2013, 0.3364], ["Mg", "4a", 0, 0.4022, 0.157], ["As", "4a", 0, 0.1767, 0.7513], ["As", "4a", 0, 0.4383, 0.7918]], "relaxed_in": "r²SCAN+rVV10", "starting_structure": "a calculated one, made by putting other elements into a structure from the Materials Project or the Crystallography Open Database and relaxing it with the learned potential PET-OMat"}, "ground_state": {"method": "r²SCAN+rVV10", "program": "our DFT code", "energy_above_hull_meV_per_atom": 0, "magnetic_order": "none"}, "notes_on_the_results": {"notes": ["Aligned by the mean electrostatic potential, HSE06's valence-band top lies 0.19 eV below r²SCAN+rVV10's, and its conduction-band bottom 0.12 eV above r²SCAN+rVV10's, whose gap is 1.59 eV with the supercell's settings. Unless it is said below, a deep level stays put while those edges move, so its depth changes by that edge's shift.", "At the level (0/−1) the hole is localised on a single C (one with 4 Ca and 2 Mg neighbours). Its energy is taken from the orbital that it empties, in the distorted cell with that orbital filled, since r²SCAN would spread it out, and moves with the valence-band top from r²SCAN to HSE06. It isn't known whether the defect can turn positive, since no starting structure put a second hole into the first one's distortion.", "At a charge of −1, it has 2 Mg at 2.24 Å and 4 Ca at 2.61 to 2.69 Å, where As had 2 Mg at 2.58 Å and 4 Ca at 2.92 to 3.02 Å. At a charge of 0 the defect has the localised hole. 54% of its orbital is on one C, with 18% in all on two Ca nearby. The C's 2 bonds to Mg, of 2.24 Å, lengthen by 0.02 Å, and its 4 bonds to Ca, of 2.61 to 2.69 Å, change by between −0.03 and +0.31 Å.", "At a charge of 0 the defect can capture an electron from the conduction-band bottom, which frees 1.37 eV. The atoms then move, by 2.9 amu^½ Å in mass-weighted distance, and give 0.35 eV to phonons, so the emission peaks at 1.01 eV. Of that relaxation, 0.12 eV is the correction for the cell's size, mostly for the ions' polarisation beyond it. The motion and its forces are only those within the cell. By the forces that set off that motion, the phonons' mean energy is 26 meV, and so the Huang–Rhys factor is 13. That makes the band 0.23 eV wide at half its height in the cold, and 0.33 eV at 300 K. The two states' parabolas cross 0.73 eV up, which is the classical barrier to capture without light. Any error in HSE06's gap passes into these energies. Stiff modes rule the phonons' mean energy, so the Huang–Rhys factor is a lower bound. In our tests in GaN, this method's emission peaks were 0.15 to 0.9 eV too low.", "With the Fermi level at the valence-band top, the formation energy is 3.61 eV at a charge of +1. By these runs that charge is never stable, and in a larger cell the defect may not keep it."]}, "run_times": {"this_property": ["Our DFT code, r²SCAN single point, 2 runs (10 atoms): 10 s (48 k-points) and 23 s (162 k-points) on 4 vCPUs (AMD EPYC).", "Our DFT code, r²SCAN single point with band energies, 4 runs (10 atoms, 48 k-points): from 9 s (bands at 7 k-points) to 32 s (bands at 67 k-points) on 4 vCPUs (AMD EPYC), summing to 66 s.", "Our DFT code, HSE06 single point with band energies (10 atoms, 48 k-points, bands at 2 k-points): 75 s on 16 vCPUs (AMD EPYC).", "Our DFT code, r²SCAN single point with band energies (10 atoms, 80 k-points, bands at 4 k-points): 14 s on 4 vCPUs (AMD EPYC).", "Our DFT code, r²SCAN DFPT Γ-point phonons, permittivity and Born charges with their ground state (10 atoms, 60 k-points, further k-points of its own for the field's response): 41 s on 16 vCPUs (AMD EPYC).", "pydefect, finite-size charge corrections, 16 runs: 2 to 3 s each on 4 vCPUs, summing to 33 s.", "Its runs, timed or not, include those on the perfect crystal, and any on an element, but not those behind its hull of competing phases."]}}